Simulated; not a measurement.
{"formula": "Pb2As2O5", "space_group": "P2_1/c", "property": "Bader charges", "method": {"name": "r²SCAN, with Bader's analysis of the density", "program": "our DFT code", "known_error": "In our tests on over 100 crystals, our DFT code's and VASP's mean charges of an element differed by 0.01 e in the median, and by about 0.3 e at most, in perchlorates, where our DFT code's match a calculation with all the electrons."}, "notes": ["A Bader charge is not an oxidation state: in a salt it's usually smaller, and in an alloy it also counts how the atoms share the space.", "Our own script averages the atoms' charges, and gives any maximum of the density on a bond between two like atoms of a non-metal or metalloid to those atoms.", "The values leave out spin–orbit coupling.", "The remaining notes are on the crystal's structure and ground state.", "The gap in r²SCAN is typically 20 to 30% too narrow, by our tests.", "With spin–orbit coupling a gap in r²SCAN is usually too narrow, so it needn't be nearer the real one than the gap without."], "caution": "The crystal's structure or ground state is in some doubt; see the notes after the results.", "structure": {"cell": {"a": 8.614, "b": 5.729, "c": 13.716, "beta": 109.21}, "sites": [["Pb", "4e", 0.1424, 0.1583, 0.1192], ["Pb", "4e", 0.3476, 0.6591, 0.2979], ["As", "4e", 0.1164, 0.127, 0.3699], ["As", "4e", 0.3858, 0.6296, 0.0638], ["O", "4e", 0.0707, 0.0002, 0.6989], ["O", "4e", 0.1802, 0.61, 0.9665], ["O", "4e", 0.2364, 0.0466, 0.2922], ["O", "4e", 0.3452, 0.6658, 0.647], ["O", "4e", 0.379, 0.1201, 0.6384]], "relaxed_in": "r²SCAN", "starting_structure": "a measured one from the Crystallography Open Database"}, "values": {"mean_charges_e": {"Pb": 1.4, "As": 1.72, "O": -1.25}, "mean_basin_volumes_Å3": {"Pb": 24.4, "As": 18.1, "O": 14.9}}, "ground_state": {"method": "r²SCAN", "program": "our DFT code", "energy_above_hull_meV_per_atom": 0, "magnetic_order": "none"}, "notes_on_the_results": {"notes": ["The remaining notes are on the crystal's structure and ground state.", "The ground state's band edges weren't searched for again with spin–orbit coupling, so its gap with that may be too wide."]}, "run_times": {"this_property": ["Our DFT code, r²SCAN single point with Bader charges (36 atoms, 60 k-points): 22 s on 16 vCPUs (AMD EPYC)."]}}